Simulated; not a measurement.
{"formula": "TaNb2VN", "space_group": "P4/mmm", "property": "electric field gradients and quadrupole couplings", "method": {"name": "r²SCAN", "program": "dft", "known_error": "In our tests on 74 crystals, 83 quadrupole couplings of various elements lay typically 10% from the measured ones, and within 25% four times in five, though small ones can be far off."}, "notes": ["The gradients are for atoms at rest. Vzz is the tensor's principal value of largest size. A coupling is the size of eQVzz/h, for the isotope's tabulated quadrupole moment Q (Stone, IAEA, INDC(NDS)-0833, 2021).", "Spin–orbit coupling is left out, which can move the gradients at and beside Ta. In our tests it moved some heavy elements' by next to nothing, and Bi's in Bi₂Se₃ by over half."], "caution": "Some of these results are doubtful; see the notes after them.", "values": {"sites": {"Ta": {"Vzz_1e21_V_per_m2": null}, "Nb": {"Vzz_1e21_V_per_m2": -2.98, "asymmetry": 0.29, "Vzz_axis": "at right angles to c (towards a neighbouring N)", "isotope": "93Nb", "quadrupole_coupling_size_MHz": 23.1, "highest_NQR_line_MHz": 3.82}, "V": {"Vzz_1e21_V_per_m2": -11.5, "asymmetry": 0.0, "isotope": "51V", "quadrupole_coupling_size_MHz": 14.4, "highest_NQR_line_MHz": 3.09}, "N": {"Vzz_1e21_V_per_m2": -3.65, "asymmetry": 0.0, "isotope": "14N", "quadrupole_coupling_size_MHz": 1.81, "highest_NQR_line_MHz": 1.35}}}, "structure": {"cell": {"a": 4.437, "c": 3.723}, "sites": [["Ta", "1a", 0, 0, 0], ["Nb", "2e", 0, 0.5, 0.5], ["V", "1c", 0.5, 0.5, 0], ["N", "1d", 0.5, 0.5, 0.5]], "relaxed_in": "r²SCAN", "starting_structure": "a calculated one from the Alexandria database"}, "ground_state": {"method": "r²SCAN", "program": "dft", "energy_above_hull_meV_per_atom": 73, "magnetic_order": "none"}, "notes_on_the_results": {"notes": ["In 10²¹ V/m², Vzz comes out as −0.52 (asymmetry 0.00) at Ta. That isn't given as a value, since it changes much with the k-points.", "At Nb, a coarser mesh of k-points changes the gradient by 6%.", "By Löwdin's projections, Nb's d orbitals hold 4.30 electrons, and dxy + dx²−y² − (dxz + dyz)/2 − dz² is +0.30, with z along the axis of Vzz. These counts move charge from anions to cations, so they compare only between sites with like neighbours, and to about 0.03 electron. A positive imbalance makes Vzz more positive, but uneven p orbitals, which aren't counted, often outweigh it.", "At V and N, a coarser mesh of k-points may change the gradient by up to a quarter, or by 0.04 × 10²¹ V/m² where it is small."]}, "run_times": {"this_property": ["r²SCAN single point with electric field gradients, 2 runs (5 atoms): 13 s (2,352 k-points) and 39 s (5,070 k-points) on 4 vCPUs.", "r²SCAN single point (5 atoms, 1,152 k-points): 11 s on 4 vCPUs (AMD EPYC).", "Together these used 4.2 vCPU-minutes."]}}